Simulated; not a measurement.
{"formula": "KSr3BiO6", "space_group": "R-3c", "property": "relaxed structure and formation energy", "method": {"name": "r²SCAN", "program": "dft", "known_error": "On oxides and halides in our tests, it missed measured formation enthalpies by 0.07 eV per atom and volumes by 1% on average. Its competing phases and elements may have used any of our builds. Put on one zero, their energies agreed within 0.13 meV per atom in nine of ten, but about one magnetic run in fifty ended in another state."}, "notes": ["A learned potential took the relaxation's first steps, and DFT finished it. No distortion of lower symmetry was looked for, except any that an order of spins or orbitals brings, so the crystal may be unstable against one.", "The values with spin–orbit coupling rest on a further run, with no atom moved. All the others leave it out. In our tests on four compounds of Pb, formation energies lay 0.12 eV per atom below measured enthalpies on average without the coupling, and 0.03 below with it.", "The hull is built from a list of measured and predicted phases of these elements, in the same method. Most of those were relaxed by a learned potential and then loosely by DFT, which in a few left the potential's cell as it was.", "Without spin–orbit coupling, which lowers free atoms of Tl, Pb, Bi and Po, the cohesive energy is too high.", "The formation energy is relative to bcc K, fcc Sr (ferromagnetic in r²SCAN, unlike the real metal; the moments lower that metal by about 8 meV per Sr atom), rhombohedral Bi and O₂ molecules.", "Our list of phases has no other structure of this formula, so none was compared.", "The gap in r²SCAN is typically 20 to 30% too narrow, by our tests."], "structure": {"cell": {"a": 9.929, "c": 12.386}, "sites": [["K", "6a", 0, 0, 0.25], ["Sr", "18e", 0.3509, 0, 0.25], ["Bi", "6b", 0, 0, 0], ["O", "36f", 0.0331, 0.1932, 0.405]], "relaxed_in": "r²SCAN", "before_relaxation": {"source": "a guess, made by putting other elements into another crystal's structure, and relaxing or resizing it with learned potentials", "space_group": "R-3c", "cell": {"a": 9.941, "c": 12.374}, "sites": [["K", "6a", 0, 0, 0.25], ["Sr", "18e", 0.3504, 0, 0.25], ["Bi", "6b", 0, 0, 0], ["O", "36f", 0.0346, 0.1942, 0.4053]]}}, "values": {"formation_energy_eV_per_atom": -2.272, "energy_above_hull_meV_per_atom": 1, "cohesive_energy_eV_per_atom": 4.6, "band_gap_eV": 2.22, "gap_is_direct": false, "least_direct_gap_eV": 2.33, "density_g_per_cm3": 5.72, "volume_Å3_per_atom": 16.02, "magnetic_order": "none", "formation_energy_with_spin_orbit_eV_per_atom": -2.232, "band_gap_with_spin_orbit_eV": 2.25, "least_direct_gap_with_spin_orbit_eV": 2.35, "dimensions_of_bonding": 3, "is_polar": false, "nearest_neighbours_Å": {"Bi–O": 2.13, "Sr–O": 2.6, "K–O": 2.62}, "neighbours": {"K": "6 O at 2.62 Å [distorted KO₆ trigonal prism]", "Sr": "8 O (4 at 2.60, 2 at 2.66 and 2 at 3.00 Å)", "Bi": "6 O at 2.13 Å [BiO₆ octahedron]", "O": "1 Bi at 2.13 Å, 4 Sr (2 at 2.60, 1 at 2.66 and 1 at 3.00 Å) and 1 K at 2.62 Å"}, "shortest_distances_of_other_pairs_Å": {"K–Bi": 3.1, "Sr–Bi": 3.39, "K–Sr": 3.48, "Sr–Sr": 3.83}, "lowest_mixture_of_other_formulas": [{"formula": "Sr6Bi2O11", "space_group": "P1", "share_of_atoms": 0.576, "formation_energy_eV_per_atom": -2.376, "structure_is_by_analogy": true}, {"formula": "K3Sr2BiO6", "space_group": "C2/m", "share_of_atoms": 0.364, "formation_energy_eV_per_atom": -1.994, "structure_is_by_analogy": true}, {"formula": "SrO", "space_group": "Fm-3m", "share_of_atoms": 0.061, "formation_energy_eV_per_atom": -2.976, "structure_is_from": "the Materials Project"}], "energy_above_that_mixture_meV_per_atom": 1}, "notes_on_the_results": {"notes": ["Through its 8 O, Sr shares faces with 4 Sr and 2 Bi, edges with 4 Sr, and corners with 4 Sr and 2 Bi. Through its 6 O, Bi shares faces with 6 Sr, and corners with 6 Sr. That count leaves out K.", "The relaxed crystal is itself among the listed phases, one built by analogy with a form of NaSr₃BiO₆.", "No moments survive from a start with parallel spins.", "The band gap is indirect, from the zone-boundary point k = (0, 0.5, 1) to Γ. The least direct gap lies at Γ. Here k is in the reciprocal axes of the conventional cell."]}, "run_times": {"relaxation_and_ground_state": ["The learned potential PET-MAD, first guess at the structure, which DFT may not use (22 atoms): 10 s on 4 vCPUs (AMD EPYC).", "r²SCAN single point, 3 runs (22 atoms): from 13 s (32 k-points, spin-polarised) to 23 s (108 k-points) on 4 vCPUs (Intel Xeon), summing to 49 s.", "r²SCAN relaxation (22 atoms, 32 k-points, 5 steps): 7 s on 16 vCPUs (Intel Xeon).", "r²SCAN single point with band energies (22 atoms, 32 k-points, bands at 42 k-points): 11 s on 16 vCPUs (Intel Xeon).", "r²SCAN single point with band energies (22 atoms, 32 k-points, bands at 19 k-points): 16 s on 4 vCPUs (Intel Xeon).", "r²SCAN+SOC single point with band energies (22 atoms, 3×3×3 k-mesh, bands at 10 k-points): 14 s on 16 vCPUs (Intel Xeon).", "Together these used 14 vCPU-minutes."]}}